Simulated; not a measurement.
{"material": "amorphous Ga₀.₈Sr₀.₂O₁.₄ on 4H-SiC", "family": "amorphous insulators on GaN and silicon carbide", "design": {"channel": "4H-SiC", "host": "Ga", "guest": "Sr", "share": 0.2, "nitrogen": 0}, "what": "one periodic stack of amorphous Ga₀.₈Sr₀.₂O₁.₄ and 4H-SiC(0001), with two interfaces", "formula": "Ga36Sr9C120H24O75Si120", "method": "Quenched from the melt with the learned potential PET-MAD, and partly relaxed in r²SCAN with the channel's inner planes held. The barriers use this stack's line-up, HSE06 edges for the channel, and dielectric-dependent PBE0 edges for the vibrating glass. The channel is two mirrored halves, whose backs are capped with hydrogen and face each other across a gap.", "check_against_measurements": {"summary": "Barriers for holes were compared with 18 photoemission values from three groups, mostly of simple oxides on GaN. A change of insulator within one group's values was 0.63 eV off, against 1.03 eV for predicting no change, but among the metal oxides alone it was hardly better than predicting no change. Barriers for electrons failed the same check (1.6 eV off, no better than no change), and oxynitrides, the interface's own dipole and the other properties are unchecked.", "properties": {"barrier for holes": {"bar": "missed, with an error in a change of 0.63 eV, where 0.5 was allowed and predicting no change gives 1.03", "least_change_taken_as_resolved": "0.65 eV"}}, "failed": {"barrier for electrons": "an error in a change of 1.63 eV, against a bar of 0.50 and 1.60 for predicting no change"}}, "known_limit": "Against 12 measured cases on GaN and SiC, ten of this method's conduction edges were within about 0.8 eV, as often high as low. MgO's was about 3 eV too low, and that of an oxide of Al and Ti 1.5 eV too high. So a change in the barrier for electrons between insulators was no better than predicting none.", "caveats": ["By our own rule, a cell is partly crystallised if its cations' strongest Bragg peak is over half a perfect crystal's. Glassy ones have 0.15 to 0.4 of it, and some lie between.", "The hybrid's gaps of these glasses can miss those of real films by about 2 eV either way. Silica's is 9.9 eV against a measured 8.9 (Afanas'ev and Stesmans, 2000), and MgO's barriers on GaN are 2.3 eV for holes and 0.1 for electrons, against a measured 1.2 and 2.8 (Supardan and colleagues, 2019)."], "quench_ps": 13.8, "partly_crystallised": false, "strongest_bragg_peak_of_the_cations": 0.267, "barriers_ev": {"electrons": -0.695, "holes": 2.714}, "r2scan_gap_at_one_k_point_ev": 2.098, "largest_force_left_ev_angstrom": 0.132, "structure_from_learned_potential": {"lattice_angstrom": [[9.228, 5.328, 0.0], [-9.228, 5.328, 0.0], [0.0, 0.0, 46.106]], "sites_fractional": [["Si", 0.0013, 0.5049, 0.5944], ["Si", 0.1695, 0.8353, 0.5953], ["Si", 0.0011, 0.0016, 0.5935], ["Si", 0.1692, 0.3369, 0.5949], ["Si", 0.3384, 0.674, 0.5937], ["Si", 0.3279, 0.1668, 0.595], ["Si", 0.4994, 0.5031, 0.5951], ["Si", 0.6635, 0.8358, 0.5933], ["Si", 0.5006, 0.0064, 0.594], ["Si", 0.6709, 0.3357, 0.5947], ["Si", 0.8325, 0.6659, 0.5941], ["Si", 0.834, 0.1656, 0.5961], ["C", 0.169, 0.6686, 0.5806], ["C", 0.3329, 0.0034, 0.5807], ["C", 0.1655, 0.1695, 0.5802], ["C", 0.3346, 0.5036, 0.5811], ["C", 0.501, 0.8391, 0.5799], ["C", 0.5001, 0.3348, 0.5822], ["C", 0.666, 0.6686, 0.581], ["C", 0.833, 0.9998, 0.5806], ["C", 0.6696, 0.1695, 0.5809], ["C", 0.8346, 0.5018, 0.5801], ["C", 0.0008, 0.8337, 0.5813], ["C", 0.0006, 0.3355, 0.5822], ["Si", 0.167, 0.6669, 0.5399], ["Si", 0.3331, 0.0006, 0.54], ["Si", 0.1665, 0.1672, 0.5397], ["Si", 0.3333, 0.5004, 0.54], ["Si", 0.5, 0.8345, 0.5394], ["Si", 0.4999, 0.3334, 0.5405], ["Si", 0.6665, 0.6668, 0.5399], ["Si", 0.8331, 0.0001, 0.5398], ["Si", 0.6674, 0.1672, 0.5401], ["Si", 0.8335, 0.5001, 0.5396], ["Si", 0.0002, 0.8332, 0.5401], ["Si", 0.9998, 0.3335, 0.5405], ["C", 0.1667, 0.5, 0.5262], ["C", 0.3333, 0.8333, 0.5262], ["C", 0.1667, 1.0, 0.5262], ["C", 0.3333, 0.3333, 0.5262], ["C", 0.5, 0.6667, 0.5262], ["C", 0.5, 0.1667, 0.5262], ["C", 0.6667, 0.5, 0.5262], ["C", 0.8333, 0.8333, 0.5262], ["C", 0.6667, 1.0, 0.5262], ["C", 0.8333, 0.3333, 0.5262], ["C", 0.0, 0.6667, 0.5262], ["C", 0.0, 0.1667, 0.5262], ["Si", 0.1667, 0.5, 0.4852], ["Si", 0.3333, 0.8333, 0.4852], ["Si", 0.1667, 1.0, 0.4852], ["Si", 0.3333, 0.3333, 0.4852], ["Si", 0.5, 0.6667, 0.4852], ["Si", 0.5, 0.1667, 0.4852], ["Si", 0.6667, 0.5, 0.4852], ["Si", 0.8333, 0.8333, 0.4852], ["Si", 0.6667, 1.0, 0.4852], ["Si", 0.8333, 0.3333, 0.4852], ["Si", 0.0, 0.6667, 0.4852], ["Si", 0.0, 0.1667, 0.4852], ["C", 0.1667, 0.6667, 0.4715], ["C", 0.3333, 0.0, 0.4715], ["C", 0.1667, 0.1667, 0.4715], ["C", 0.3333, 0.5, 0.4715], ["C", 0.5, 0.8333, 0.4715], ["C", 0.5, 0.3333, 0.4715], ["C", 0.6667, 0.6667, 0.4715], ["C", 0.8333, 0.0, 0.4715], ["C", 0.6667, 0.1667, 0.4715], ["C", 0.8333, 0.5, 0.4715], ["C", 0.0, 0.8333, 0.4715], ["C", 0.0, 0.3333, 0.4715], ["Si", 0.1667, 0.6667, 0.4305], ["Si", 0.3333, 0.0, 0.4305], ["Si", 0.1667, 0.1667, 0.4305], ["Si", 0.3333, 0.5, 0.4305], ["Si", 0.5, 0.8333, 0.4305], ["Si", 0.5, 0.3333, 0.4305], ["Si", 0.6667, 0.6667, 0.4305], ["Si", 0.8333, 0.0, 0.4305], ["Si", 0.6667, 0.1667, 0.4305], ["Si", 0.8333, 0.5, 0.4305], ["Si", 0.0, 0.8333, 0.4305], ["Si", 0.0, 0.3333, 0.4305], ["C", 1.0, 0.5, 0.417], ["C", 0.1667, 0.8333, 0.417], ["C", 0.0, 0.0, 0.417], ["C", 0.1667, 0.3333, 0.417], ["C", 0.3333, 0.6667, 0.417], ["C", 0.3333, 0.1667, 0.417], ["C", 0.5, 0.5, 0.417], ["C", 0.6667, 0.8333, 0.417], ["C", 0.5, 1.0, 0.417], ["C", 0.6667, 0.3333, 0.417], ["C", 0.8333, 0.6667, 0.417], ["C", 0.8333, 0.1667, 0.417], ["Si", 1.0, 0.5, 0.3759], ["Si", 0.1667, 0.8333, 0.3759], ["Si", 0.0, 0.0, 0.3759], ["Si", 0.1667, 0.3333, 0.3759], ["Si", 0.3333, 0.6667, 0.3759], ["Si", 0.3333, 0.1667, 0.3759], ["Si", 0.5, 0.5, 0.3759], ["Si", 0.6667, 0.8333, 0.3759], ["Si", 0.5, 1.0, 0.3759], ["Si", 0.6667, 0.3333, 0.3759], ["Si", 0.8333, 0.6667, 0.3759], ["Si", 0.8333, 0.1667, 0.3759], ["C", 0.1667, 0.6667, 0.3623], ["C", 0.3333, 0.0, 0.3623], ["C", 0.1667, 0.1667, 0.3623], ["C", 0.3333, 0.5, 0.3623], ["C", 0.5, 0.8333, 0.3623], ["C", 0.5, 0.3333, 0.3623], ["C", 0.6667, 0.6667, 0.3623], ["C", 0.8333, 0.0, 0.3623], ["C", 0.6667, 0.1667, 0.3623], ["C", 0.8333, 0.5, 0.3623], ["C", 0.0, 0.8333, 0.3623], ["C", 0.0, 0.3333, 0.3623], ["H", 0.1667, 0.6667, 0.339], ["H", 0.3333, 0.0, 0.339], ["H", 0.1667, 0.1667, 0.339], ["H", 0.3333, 0.5, 0.339], ["H", 0.5, 0.8333, 0.339], ["H", 0.5, 0.3333, 0.339], ["H", 0.6667, 0.6667, 0.339], ["H", 0.8333, 0.0, 0.339], ["H", 0.6667, 0.1667, 0.339], ["H", 0.8333, 0.5, 0.339], ["H", 0.0, 0.8333, 0.339], ["H", 0.0, 0.3333, 0.339], ["Si", 0.9955, 0.4987, 0.0004], ["Si", 0.165, 0.8331, 0.998], ["Si", 0.9999, 0.0001, 0.0015], ["Si", 0.1621, 0.3317, 0.0011], ["Si", 0.3325, 0.6652, 0.9975], ["Si", 0.328, 0.1654, 0.0003], ["Si", 0.4993, 0.5003, 0.0001], ["Si", 0.6694, 0.8379, 0.9995], ["Si", 0.4992, 0.9991, 0.9974], ["Si", 0.6573, 0.3283, 0.0012], ["Si", 0.8317, 0.6676, 0.0019], ["Si", 0.8303, 0.1693, 0.0005], ["C", 0.165, 0.6668, 0.0122], ["C", 0.3309, 0.9989, 0.0122], ["C", 0.1642, 0.1658, 0.0145], ["C", 0.3319, 0.4994, 0.0132], ["C", 0.4992, 0.8327, 0.0124], ["C", 0.4943, 0.3315, 0.0141], ["C", 0.6654, 0.6683, 0.0135], ["C", 0.8343, 0.0029, 0.0138], ["C", 0.6624, 0.1657, 0.0138], ["C", 0.8277, 0.4977, 0.0138], ["C", 0.9994, 0.8328, 0.0139], ["C", 0.9973, 0.3349, 0.0143], ["Si", 0.167, 0.6671, 0.0538], ["Si", 0.333, 0.9994, 0.0538], ["Si", 0.1664, 0.1665, 0.0551], ["Si", 0.3333, 0.5004, 0.0543], ["Si", 0.4996, 0.8332, 0.0537], ["Si", 0.4987, 0.3327, 0.0549], ["Si", 0.6661, 0.6671, 0.0546], ["Si", 0.8333, 0.0005, 0.0547], ["Si", 0.6655, 0.166, 0.0545], ["Si", 0.8324, 0.4993, 0.0549], ["Si", 0.0004, 0.8333, 0.0548], ["Si", 0.9995, 0.3338, 0.0549], ["C", 0.1667, 0.5, 0.0681], ["C", 0.3333, 0.8333, 0.0681], ["C", 0.1667, 1.0, 0.0681], ["C", 0.3333, 0.3333, 0.0681], ["C", 0.5, 0.6667, 0.0681], ["C", 0.5, 0.1667, 0.0681], ["C", 0.6667, 0.5, 0.0681], ["C", 0.8333, 0.8333, 0.0681], ["C", 0.6667, 1.0, 0.0681], ["C", 0.8333, 0.3333, 0.0681], ["C", 0.0, 0.6667, 0.0681], ["C", 0.0, 0.1667, 0.0681], ["Si", 0.1667, 0.5, 0.1092], ["Si", 0.3333, 0.8333, 0.1092], ["Si", 0.1667, 1.0, 0.1092], ["Si", 0.3333, 0.3333, 0.1092], ["Si", 0.5, 0.6667, 0.1092], ["Si", 0.5, 0.1667, 0.1092], ["Si", 0.6667, 0.5, 0.1092], ["Si", 0.8333, 0.8333, 0.1092], ["Si", 0.6667, 1.0, 0.1092], ["Si", 0.8333, 0.3333, 0.1092], ["Si", 0.0, 0.6667, 0.1092], ["Si", 0.0, 0.1667, 0.1092], ["C", 0.1667, 0.6667, 0.1229], ["C", 0.3333, 0.0, 0.1229], ["C", 0.1667, 0.1667, 0.1229], ["C", 0.3333, 0.5, 0.1229], ["C", 0.5, 0.8333, 0.1229], ["C", 0.5, 0.3333, 0.1229], ["C", 0.6667, 0.6667, 0.1229], ["C", 0.8333, 0.0, 0.1229], ["C", 0.6667, 0.1667, 0.1229], ["C", 0.8333, 0.5, 0.1229], ["C", 0.0, 0.8333, 0.1229], ["C", 0.0, 0.3333, 0.1229], ["Si", 0.1667, 0.6667, 0.1638], ["Si", 0.3333, 0.0, 0.1638], ["Si", 0.1667, 0.1667, 0.1638], ["Si", 0.3333, 0.5, 0.1638], ["Si", 0.5, 0.8333, 0.1638], ["Si", 0.5, 0.3333, 0.1638], ["Si", 0.6667, 0.6667, 0.1638], ["Si", 0.8333, 0.0, 0.1638], ["Si", 0.6667, 0.1667, 0.1638], ["Si", 0.8333, 0.5, 0.1638], ["Si", 0.0, 0.8333, 0.1638], ["Si", 0.0, 0.3333, 0.1638], ["C", 1.0, 0.5, 0.1774], ["C", 0.1667, 0.8333, 0.1774], ["C", 0.0, 0.0, 0.1774], ["C", 0.1667, 0.3333, 0.1774], ["C", 0.3333, 0.6667, 0.1774], ["C", 0.3333, 0.1667, 0.1774], ["C", 0.5, 0.5, 0.1774], ["C", 0.6667, 0.8333, 0.1774], ["C", 0.5, 1.0, 0.1774], ["C", 0.6667, 0.3333, 0.1774], ["C", 0.8333, 0.6667, 0.1774], ["C", 0.8333, 0.1667, 0.1774], ["Si", 1.0, 0.5, 0.2184], ["Si", 0.1667, 0.8333, 0.2184], ["Si", 0.0, 0.0, 0.2184], ["Si", 0.1667, 0.3333, 0.2184], ["Si", 0.3333, 0.6667, 0.2184], ["Si", 0.3333, 0.1667, 0.2184], ["Si", 0.5, 0.5, 0.2184], ["Si", 0.6667, 0.8333, 0.2184], ["Si", 0.5, 1.0, 0.2184], ["Si", 0.6667, 0.3333, 0.2184], ["Si", 0.8333, 0.6667, 0.2184], ["Si", 0.8333, 0.1667, 0.2184], ["C", 0.1667, 0.6667, 0.2321], ["C", 0.3333, 0.0, 0.2321], ["C", 0.1667, 0.1667, 0.2321], ["C", 0.3333, 0.5, 0.2321], ["C", 0.5, 0.8333, 0.2321], ["C", 0.5, 0.3333, 0.2321], ["C", 0.6667, 0.6667, 0.2321], ["C", 0.8333, 0.0, 0.2321], ["C", 0.6667, 0.1667, 0.2321], ["C", 0.8333, 0.5, 0.2321], ["C", 0.0, 0.8333, 0.2321], ["C", 0.0, 0.3333, 0.2321], ["H", 0.1667, 0.6667, 0.2553], ["H", 0.3333, 0.0, 0.2553], ["H", 0.1667, 0.1667, 0.2553], ["H", 0.3333, 0.5, 0.2553], ["H", 0.5, 0.8333, 0.2553], ["H", 0.5, 0.3333, 0.2553], ["H", 0.6667, 0.6667, 0.2553], ["H", 0.8333, 0.0, 0.2553], ["H", 0.6667, 0.1667, 0.2553], ["H", 0.8333, 0.5, 0.2553], ["H", 0.0, 0.8333, 0.2553], ["H", 0.0, 0.3333, 0.2553], ["O", 0.1183, 0.4882, 0.7305], ["O", 0.1308, 0.1981, 0.739], ["O", 0.0381, 0.6308, 0.9022], ["O", 0.6718, 0.1642, 0.892], ["O", 0.6798, 0.0076, 0.6771], ["O", 0.6294, 0.9057, 0.7406], ["O", 0.6, 0.9223, 0.8456], ["O", 0.8245, 0.1731, 0.9656], ["O", 0.5141, 0.5018, 0.9646], ["Ga", 0.6152, 0.8166, 0.7772], ["Ga", 0.4658, 0.3354, 0.9437], ["O", 0.0036, 0.0089, 0.6292], ["Sr", 0.9158, 0.9039, 0.8208], ["O", 0.8649, 0.1775, 0.7252], ["O", 0.2196, 0.0362, 0.6914], ["Ga", 0.0643, 0.7754, 0.7613], ["O", 0.3197, 0.1772, 0.964], ["Ga", 0.6584, 0.3672, 0.8258], ["Ga", 0.852, 0.4187, 0.7719], ["O", 0.1532, 0.8349, 0.962], ["O", 0.9782, 0.1232, 0.6767], ["O", 0.6572, 0.6455, 0.7361], ["Ga", 0.8327, 0.4933, 0.6523], ["Ga", 0.6125, 0.0511, 0.8173], ["Ga", 0.7124, 0.5945, 0.7697], ["O", 0.0556, 0.6757, 0.6812], ["O", 0.8363, 0.1457, 0.6309], ["O", 0.1776, 0.2564, 0.798], ["O", 0.313, 0.3605, 0.9221], ["Ga", 0.5828, 0.5173, 0.7066], ["O", 0.4705, 0.281, 0.8399], ["Ga", 0.2937, 0.2387, 0.8263], ["O", 0.3268, 0.6692, 0.8941], ["Sr", 0.1423, 0.4839, 0.9289], ["Ga", 0.7118, 0.0265, 0.8764], ["O", 0.6454, 0.3381, 0.9648], ["O", 0.1449, 0.3164, 0.9663], ["O", 0.4958, 0.5991, 0.6835], ["Ga", 0.9999, 0.6321, 0.8269], ["O", 0.9594, 0.1209, 0.9222], ["O", 0.0132, 0.9969, 0.9651], ["O", 0.4979, 0.5176, 0.631], ["Ga", 0.1493, 0.1645, 0.6529], ["O", 0.7974, 0.8167, 0.6731], ["O", 0.4754, 0.2547, 0.9069], ["Ga", 0.1855, 0.6889, 0.8759], ["O", 0.3215, 0.1257, 0.7536], ["O", 0.3538, 0.6932, 0.6295], ["O", 0.6571, 0.9243, 0.9107], ["Ga", 0.5114, 0.2611, 0.7575], ["O", 0.7179, 0.7346, 0.7932], ["Ga", 0.7185, 0.0955, 0.7533], ["O", 0.6893, 0.5042, 0.676], ["O", 0.3285, 0.6534, 0.9627], ["Ga", 0.1895, 0.6833, 0.6499], ["O", 0.7491, 0.4939, 0.9146], ["Ga", 0.9943, 0.8303, 0.9456], ["Sr", 0.9982, 0.2959, 0.8291], ["Ga", 0.2764, 0.1987, 0.7154], ["O", 0.191, 0.0398, 0.8156], ["O", 0.7405, 0.4672, 0.8618], ["O", 0.9096, 0.8136, 0.9094], ["O", 0.3545, 0.8386, 0.6791], ["Ga", 0.5148, 0.8889, 0.6543], ["O", 0.4867, 0.326, 0.7198], ["Ga", 0.8308, 0.9766, 0.651], ["O", 0.1708, 0.0773, 0.9068], ["O", 0.9754, 0.4914, 0.9646], ["O", 0.6918, 0.8498, 0.9643], ["O", 0.0115, 0.9185, 0.7647], ["Ga", 0.1622, 0.107, 0.7739], ["O", 0.8387, 0.5008, 0.8068], ["Ga", 0.8164, 0.4901, 0.95], ["O", 0.1244, 0.7611, 0.7988], ["Sr", 0.5109, 0.6755, 0.9284], ["O", 0.5022, 0.0155, 0.6293], ["O", 0.0022, 0.5245, 0.6301], ["O", 0.8912, 0.0406, 0.8633], ["Sr", 0.3736, 0.707, 0.73], ["O", 0.8428, 0.6679, 0.9654], ["Ga", 0.1444, 0.177, 0.9422], ["O", 0.6514, 0.8357, 0.6296], ["Ga", 0.3315, 0.4761, 0.66], ["O", 0.2282, 0.2926, 0.8588], ["Ga", 0.881, 0.6366, 0.8859], ["O", 0.2034, 0.5372, 0.6726], ["O", 0.1058, 0.556, 0.8437], ["Ga", 0.7755, 0.0224, 0.9417], ["O", 0.1766, 0.8281, 0.63], ["Ga", 0.6595, 0.3259, 0.8893], ["O", 0.4266, 0.7014, 0.7834], ["O", 0.6855, 0.3397, 0.63], ["Ga", 0.0417, 0.3061, 0.7445], ["Ga", 0.9773, 0.0042, 0.8944], ["O", 0.8699, 0.3737, 0.6814], ["O", 0.2889, 0.8589, 0.8549], ["Ga", 0.6667, 0.651, 0.6545], ["Ga", 0.3111, 0.257, 0.8895], ["O", 0.9585, 0.3303, 0.7778], ["Sr", 0.8588, 0.9212, 0.7194], ["O", 0.4464, 0.0093, 0.7993], ["O", 0.8147, 0.6448, 0.6294], ["O", 0.2877, 0.2993, 0.6796], ["Sr", 0.391, 0.6871, 0.8338], ["O", 0.8845, 0.5946, 0.7545], ["O", 0.1994, 0.8027, 0.7345], ["O", 0.7321, 0.0201, 0.7903], ["O", 0.9537, 0.7405, 0.8514], ["O", 0.5035, 0.0019, 0.9629], ["Ga", 0.277, 0.9274, 0.8189], ["Ga", 0.0508, 0.5095, 0.6963], ["Sr", 0.4207, 0.977, 0.9162], ["O", 0.7293, 0.2371, 0.8281], ["O", 0.1861, 0.3386, 0.6306], ["O", 0.5868, 0.4084, 0.7845], ["Ga", 0.2019, 0.8586, 0.6968], ["Ga", 0.8445, 0.1887, 0.6826], ["O", 0.6802, 0.248, 0.7568], ["Sr", 0.4884, 0.2012, 0.6644], ["O", 0.3074, 0.1621, 0.6301]]}, "structure_after_r2scan": {"lattice_angstrom": [[9.228, 5.328, 0.0], [-9.228, 5.328, 0.0], [0.0, 0.0, 46.106]], "sites_fractional": [["Si", 0.0024, 0.5037, 0.5941], ["Si", 0.1702, 0.8338, 0.5953], ["Si", 0.0018, 0.9998, 0.593], ["Si", 0.1704, 0.3359, 0.5946], ["Si", 0.3394, 0.6731, 0.5933], ["Si", 0.3289, 0.165, 0.5948], ["Si", 0.5005, 0.5021, 0.5951], ["Si", 0.6645, 0.835, 0.5928], ["Si", 0.5015, 0.005, 0.5934], ["Si", 0.6714, 0.3337, 0.5944], ["Si", 0.8337, 0.6646, 0.5938], ["Si", 0.8356, 0.1648, 0.5959], ["C", 0.1697, 0.6676, 0.5805], ["C", 0.3334, 0.0019, 0.5807], ["C", 0.1663, 0.1684, 0.5802], ["C", 0.3356, 0.5028, 0.5811], ["C", 0.5019, 0.8379, 0.5796], ["C", 0.5008, 0.3339, 0.5824], ["C", 0.667, 0.6677, 0.5811], ["C", 0.834, 0.999, 0.5805], ["C", 0.6706, 0.1682, 0.5807], ["C", 0.8353, 0.5004, 0.5801], ["C", 0.0016, 0.8324, 0.5813], ["C", 0.0017, 0.3348, 0.5822], ["Si", 0.1671, 0.6667, 0.5398], ["Si", 0.333, 0.0003, 0.5399], ["Si", 0.1666, 0.167, 0.5396], ["Si", 0.3335, 0.5002, 0.5399], ["Si", 0.5002, 0.8343, 0.5392], ["Si", 0.5, 0.3332, 0.5405], ["Si", 0.6666, 0.6667, 0.5398], ["Si", 0.8332, 0.9998, 0.5397], ["Si", 0.6677, 0.167, 0.5399], ["Si", 0.8337, 0.4998, 0.5396], ["Si", 0.0004, 0.8329, 0.54], ["Si", 0.0, 0.3334, 0.5404], ["C", 0.1667, 0.5, 0.5262], ["C", 0.3333, 0.8333, 0.5262], ["C", 0.1667, 1.0, 0.5262], ["C", 0.3333, 0.3333, 0.5262], ["C", 0.5, 0.6667, 0.5262], ["C", 0.5, 0.1667, 0.5262], ["C", 0.6667, 0.5, 0.5262], ["C", 0.8333, 0.8333, 0.5262], ["C", 0.6667, 1.0, 0.5262], ["C", 0.8333, 0.3333, 0.5262], ["C", 0.0, 0.6667, 0.5262], ["C", 0.0, 0.1667, 0.5262], ["Si", 0.1667, 0.5, 0.4852], ["Si", 0.3333, 0.8333, 0.4852], ["Si", 0.1667, 1.0, 0.4852], ["Si", 0.3333, 0.3333, 0.4852], ["Si", 0.5, 0.6667, 0.4852], ["Si", 0.5, 0.1667, 0.4852], ["Si", 0.6667, 0.5, 0.4852], ["Si", 0.8333, 0.8333, 0.4852], ["Si", 0.6667, 1.0, 0.4852], ["Si", 0.8333, 0.3333, 0.4852], ["Si", 0.0, 0.6667, 0.4852], ["Si", 0.0, 0.1667, 0.4852], ["C", 0.1667, 0.6667, 0.4715], ["C", 0.3333, 0.0, 0.4715], ["C", 0.1667, 0.1667, 0.4715], ["C", 0.3333, 0.5, 0.4715], ["C", 0.5, 0.8333, 0.4715], ["C", 0.5, 0.3333, 0.4715], ["C", 0.6667, 0.6667, 0.4715], ["C", 0.8333, 0.0, 0.4715], ["C", 0.6667, 0.1667, 0.4715], ["C", 0.8333, 0.5, 0.4715], ["C", 0.0, 0.8333, 0.4715], ["C", 0.0, 0.3333, 0.4715], ["Si", 0.1667, 0.6667, 0.4305], ["Si", 0.3333, 0.0, 0.4305], ["Si", 0.1667, 0.1667, 0.4305], ["Si", 0.3333, 0.5, 0.4305], ["Si", 0.5, 0.8333, 0.4305], ["Si", 0.5, 0.3333, 0.4305], ["Si", 0.6667, 0.6667, 0.4305], ["Si", 0.8333, 0.0, 0.4305], ["Si", 0.6667, 0.1667, 0.4305], ["Si", 0.8333, 0.5, 0.4305], ["Si", 0.0, 0.8333, 0.4305], ["Si", 0.0, 0.3333, 0.4305], ["C", 1.0, 0.5, 0.417], ["C", 0.1667, 0.8333, 0.417], ["C", 0.0, 0.0, 0.417], ["C", 0.1667, 0.3333, 0.417], ["C", 0.3333, 0.6667, 0.417], ["C", 0.3333, 0.1667, 0.417], ["C", 0.5, 0.5, 0.417], ["C", 0.6667, 0.8333, 0.417], ["C", 0.5, 1.0, 0.417], ["C", 0.6667, 0.3333, 0.417], ["C", 0.8333, 0.6667, 0.417], ["C", 0.8333, 0.1667, 0.417], ["Si", 1.0, 0.5, 0.3759], ["Si", 0.1667, 0.8333, 0.3759], ["Si", 0.0, 0.0, 0.3759], ["Si", 0.1667, 0.3333, 0.3759], ["Si", 0.3333, 0.6667, 0.3759], ["Si", 0.3333, 0.1667, 0.3759], ["Si", 0.5, 0.5, 0.3759], ["Si", 0.6667, 0.8333, 0.3759], ["Si", 0.5, 1.0, 0.3759], ["Si", 0.6667, 0.3333, 0.3759], ["Si", 0.8333, 0.6667, 0.3759], ["Si", 0.8333, 0.1667, 0.3759], ["C", 0.1667, 0.6667, 0.3623], ["C", 0.3333, 0.0, 0.3623], ["C", 0.1667, 0.1667, 0.3623], ["C", 0.3333, 0.5, 0.3623], ["C", 0.5, 0.8333, 0.3623], ["C", 0.5, 0.3333, 0.3623], ["C", 0.6667, 0.6667, 0.3623], ["C", 0.8333, 0.0, 0.3623], ["C", 0.6667, 0.1667, 0.3623], ["C", 0.8333, 0.5, 0.3623], ["C", 0.0, 0.8333, 0.3623], ["C", 0.0, 0.3333, 0.3623], ["H", 0.1667, 0.6667, 0.339], ["H", 0.3333, 0.0, 0.339], ["H", 0.1667, 0.1667, 0.339], ["H", 0.3333, 0.5, 0.339], ["H", 0.5, 0.8333, 0.339], ["H", 0.5, 0.3333, 0.339], ["H", 0.6667, 0.6667, 0.339], ["H", 0.8333, 0.0, 0.339], ["H", 0.6667, 0.1667, 0.339], ["H", 0.8333, 0.5, 0.339], ["H", 0.0, 0.8333, 0.339], ["H", 0.0, 0.3333, 0.339], ["Si", 0.997, 0.498, 0.0007], ["Si", 0.166, 0.8317, 0.9983], ["Si", 0.0003, 0.9987, 0.0017], ["Si", 0.1628, 0.3305, 0.0014], ["Si", 0.3344, 0.6645, 0.9979], ["Si", 0.3287, 0.1641, 0.0008], ["Si", 0.4998, 0.499, 0.0003], ["Si", 0.6699, 0.8368, 0.9998], ["Si", 0.4996, 0.9981, 0.9975], ["Si", 0.6585, 0.3274, 0.0014], ["Si", 0.8318, 0.6665, 0.0019], ["Si", 0.8312, 0.1683, 0.0004], ["C", 0.1663, 0.6658, 0.0123], ["C", 0.3316, 0.998, 0.0123], ["C", 0.1646, 0.1647, 0.0146], ["C", 0.3326, 0.4981, 0.0133], ["C", 0.5001, 0.8323, 0.0126], ["C", 0.4954, 0.3305, 0.0141], ["C", 0.6658, 0.6672, 0.0135], ["C", 0.835, 0.0021, 0.0138], ["C", 0.6635, 0.1649, 0.0137], ["C", 0.8287, 0.4971, 0.0137], ["C", 0.9997, 0.8315, 0.0139], ["C", 0.998, 0.3339, 0.0143], ["Si", 0.1672, 0.6669, 0.0539], ["Si", 0.3331, 0.9992, 0.0539], ["Si", 0.1664, 0.1662, 0.0551], ["Si", 0.3334, 0.5, 0.0543], ["Si", 0.4999, 0.8331, 0.0537], ["Si", 0.4987, 0.3324, 0.0549], ["Si", 0.6661, 0.6669, 0.0546], ["Si", 0.8335, 0.0005, 0.0547], ["Si", 0.6657, 0.1659, 0.0545], ["Si", 0.8324, 0.4991, 0.0549], ["Si", 0.0003, 0.8331, 0.0548], ["Si", 0.9996, 0.3336, 0.0548], ["C", 0.1667, 0.5, 0.0681], ["C", 0.3333, 0.8333, 0.0681], ["C", 0.1667, 1.0, 0.0681], ["C", 0.3333, 0.3333, 0.0681], ["C", 0.5, 0.6667, 0.0681], ["C", 0.5, 0.1667, 0.0681], ["C", 0.6667, 0.5, 0.0681], ["C", 0.8333, 0.8333, 0.0681], ["C", 0.6667, 1.0, 0.0681], ["C", 0.8333, 0.3333, 0.0681], ["C", 0.0, 0.6667, 0.0681], ["C", 0.0, 0.1667, 0.0681], ["Si", 0.1667, 0.5, 0.1092], ["Si", 0.3333, 0.8333, 0.1092], ["Si", 0.1667, 1.0, 0.1092], ["Si", 0.3333, 0.3333, 0.1092], ["Si", 0.5, 0.6667, 0.1092], ["Si", 0.5, 0.1667, 0.1092], ["Si", 0.6667, 0.5, 0.1092], ["Si", 0.8333, 0.8333, 0.1092], ["Si", 0.6667, 1.0, 0.1092], ["Si", 0.8333, 0.3333, 0.1092], ["Si", 0.0, 0.6667, 0.1092], ["Si", 0.0, 0.1667, 0.1092], ["C", 0.1667, 0.6667, 0.1229], ["C", 0.3333, 0.0, 0.1229], ["C", 0.1667, 0.1667, 0.1229], ["C", 0.3333, 0.5, 0.1229], ["C", 0.5, 0.8333, 0.1229], ["C", 0.5, 0.3333, 0.1229], ["C", 0.6667, 0.6667, 0.1229], ["C", 0.8333, 0.0, 0.1229], ["C", 0.6667, 0.1667, 0.1229], ["C", 0.8333, 0.5, 0.1229], ["C", 0.0, 0.8333, 0.1229], ["C", 0.0, 0.3333, 0.1229], ["Si", 0.1667, 0.6667, 0.1638], ["Si", 0.3333, 0.0, 0.1638], ["Si", 0.1667, 0.1667, 0.1638], ["Si", 0.3333, 0.5, 0.1638], ["Si", 0.5, 0.8333, 0.1638], ["Si", 0.5, 0.3333, 0.1638], ["Si", 0.6667, 0.6667, 0.1638], ["Si", 0.8333, 0.0, 0.1638], ["Si", 0.6667, 0.1667, 0.1638], ["Si", 0.8333, 0.5, 0.1638], ["Si", 0.0, 0.8333, 0.1638], ["Si", 0.0, 0.3333, 0.1638], ["C", 1.0, 0.5, 0.1774], ["C", 0.1667, 0.8333, 0.1774], ["C", 0.0, 0.0, 0.1774], ["C", 0.1667, 0.3333, 0.1774], ["C", 0.3333, 0.6667, 0.1774], ["C", 0.3333, 0.1667, 0.1774], ["C", 0.5, 0.5, 0.1774], ["C", 0.6667, 0.8333, 0.1774], ["C", 0.5, 1.0, 0.1774], ["C", 0.6667, 0.3333, 0.1774], ["C", 0.8333, 0.6667, 0.1774], ["C", 0.8333, 0.1667, 0.1774], ["Si", 1.0, 0.5, 0.2184], ["Si", 0.1667, 0.8333, 0.2184], ["Si", 0.0, 0.0, 0.2184], ["Si", 0.1667, 0.3333, 0.2184], ["Si", 0.3333, 0.6667, 0.2184], ["Si", 0.3333, 0.1667, 0.2184], ["Si", 0.5, 0.5, 0.2184], ["Si", 0.6667, 0.8333, 0.2184], ["Si", 0.5, 1.0, 0.2184], ["Si", 0.6667, 0.3333, 0.2184], ["Si", 0.8333, 0.6667, 0.2184], ["Si", 0.8333, 0.1667, 0.2184], ["C", 0.1667, 0.6667, 0.2321], ["C", 0.3333, 0.0, 0.2321], ["C", 0.1667, 0.1667, 0.2321], ["C", 0.3333, 0.5, 0.2321], ["C", 0.5, 0.8333, 0.2321], ["C", 0.5, 0.3333, 0.2321], ["C", 0.6667, 0.6667, 0.2321], ["C", 0.8333, 0.0, 0.2321], ["C", 0.6667, 0.1667, 0.2321], ["C", 0.8333, 0.5, 0.2321], ["C", 0.0, 0.8333, 0.2321], ["C", 0.0, 0.3333, 0.2321], ["H", 0.1667, 0.6667, 0.2553], ["H", 0.3333, 0.0, 0.2553], ["H", 0.1667, 0.1667, 0.2553], ["H", 0.3333, 0.5, 0.2553], ["H", 0.5, 0.8333, 0.2553], ["H", 0.5, 0.3333, 0.2553], ["H", 0.6667, 0.6667, 0.2553], ["H", 0.8333, 0.0, 0.2553], ["H", 0.6667, 0.1667, 0.2553], ["H", 0.8333, 0.5, 0.2553], ["H", 0.0, 0.8333, 0.2553], ["H", 0.0, 0.3333, 0.2553], ["O", 0.1346, 0.4795, 0.7293], ["O", 0.1432, 0.1875, 0.7389], ["O", 0.0456, 0.6226, 0.901], ["O", 0.6813, 0.1608, 0.8908], ["O", 0.683, 0.0109, 0.6763], ["O", 0.6518, 0.8976, 0.7384], ["O", 0.6198, 0.9123, 0.8455], ["O", 0.8268, 0.1718, 0.9653], ["O", 0.5158, 0.4985, 0.9647], ["Ga", 0.6366, 0.8031, 0.7739], ["Ga", 0.471, 0.3311, 0.9446], ["O", 0.0036, 0.005, 0.6289], ["Sr", 0.9262, 0.9024, 0.8212], ["O", 0.8799, 0.1728, 0.7245], ["O", 0.2344, 0.0281, 0.6934], ["Ga", 0.0884, 0.7679, 0.7623], ["O", 0.3208, 0.1759, 0.9644], ["Ga", 0.6767, 0.3577, 0.8253], ["Ga", 0.8674, 0.4068, 0.7722], ["O", 0.1542, 0.8309, 0.9623], ["O", 0.9843, 0.1193, 0.6761], ["O", 0.6848, 0.6433, 0.7351], ["Ga", 0.8346, 0.4854, 0.6513], ["Ga", 0.6316, 0.0391, 0.8166], ["Ga", 0.7401, 0.5922, 0.7685], ["O", 0.0696, 0.6748, 0.6828], ["O", 0.8408, 0.1458, 0.6307], ["O", 0.1923, 0.2477, 0.7977], ["O", 0.3163, 0.3551, 0.9225], ["Ga", 0.5957, 0.5131, 0.7065], ["O", 0.484, 0.2556, 0.835], ["Ga", 0.3092, 0.2317, 0.8259], ["O", 0.3396, 0.6777, 0.8972], ["Sr", 0.1494, 0.4862, 0.9305], ["Ga", 0.7242, 0.0233, 0.8763], ["O", 0.6471, 0.3371, 0.9648], ["O", 0.1461, 0.3143, 0.9665], ["O", 0.4989, 0.5881, 0.685], ["Ga", 0.0153, 0.6276, 0.8274], ["O", 0.9667, 0.1182, 0.9223], ["O", 0.0154, 0.9945, 0.9652], ["O", 0.5004, 0.5177, 0.6314], ["Ga", 0.1521, 0.1635, 0.6513], ["O", 0.7962, 0.8141, 0.6727], ["O", 0.4838, 0.2537, 0.9072], ["Ga", 0.2001, 0.6851, 0.8765], ["O", 0.3419, 0.1228, 0.7548], ["O", 0.3566, 0.6943, 0.629], ["O", 0.6696, 0.9228, 0.9107], ["Ga", 0.5302, 0.2605, 0.7566], ["O", 0.7427, 0.7302, 0.7919], ["Ga", 0.7335, 0.0848, 0.7522], ["O", 0.6988, 0.502, 0.6756], ["O", 0.3349, 0.6537, 0.9631], ["Ga", 0.1934, 0.6815, 0.6495], ["O", 0.7599, 0.4903, 0.9141], ["Ga", 0.997, 0.8281, 0.9461], ["Sr", 0.0182, 0.2944, 0.8292], ["Ga", 0.2893, 0.1946, 0.715], ["O", 0.2015, 0.0315, 0.8161], ["O", 0.7426, 0.4581, 0.8612], ["O", 0.9181, 0.8087, 0.9091], ["O", 0.3672, 0.8367, 0.6789], ["Ga", 0.5212, 0.8863, 0.6528], ["O", 0.4983, 0.3216, 0.7195], ["Ga", 0.8328, 0.9747, 0.6503], ["O", 0.1769, 0.0715, 0.9071], ["O", 0.9777, 0.4904, 0.9648], ["O", 0.6945, 0.8483, 0.9645], ["O", 0.0324, 0.9088, 0.7644], ["Ga", 0.1784, 0.0982, 0.7737], ["O", 0.8608, 0.4877, 0.8076], ["Ga", 0.8188, 0.4887, 0.9504], ["O", 0.1455, 0.7545, 0.8001], ["Sr", 0.5186, 0.6732, 0.9289], ["O", 0.5034, 0.0126, 0.6288], ["O", 0.0053, 0.5232, 0.6301], ["O", 0.907, 0.043, 0.8634], ["Sr", 0.3934, 0.6962, 0.7266], ["O", 0.8434, 0.6659, 0.9652], ["Ga", 0.1499, 0.1755, 0.9431], ["O", 0.6534, 0.8364, 0.6294], ["Ga", 0.3371, 0.4697, 0.6601], ["O", 0.2513, 0.2902, 0.8582], ["Ga", 0.8906, 0.6322, 0.8857], ["O", 0.2118, 0.5347, 0.6719], ["O", 0.1251, 0.5547, 0.8442], ["Ga", 0.7838, 0.0205, 0.9422], ["O", 0.1773, 0.8253, 0.6301], ["Ga", 0.6664, 0.3213, 0.8896], ["O", 0.4484, 0.6812, 0.7789], ["O", 0.6858, 0.335, 0.6298], ["Ga", 0.0569, 0.2988, 0.7438], ["Ga", 0.9852, 0.0005, 0.895], ["O", 0.8785, 0.3713, 0.6813], ["O", 0.2979, 0.8609, 0.8575], ["Ga", 0.6725, 0.6463, 0.6542], ["Ga", 0.3166, 0.2499, 0.8908], ["O", 0.9766, 0.3215, 0.7774], ["Sr", 0.8874, 0.9193, 0.7178], ["O", 0.4524, 0.9632, 0.8015], ["O", 0.8171, 0.6417, 0.6292], ["O", 0.2908, 0.2906, 0.6794], ["Sr", 0.3972, 0.7013, 0.8272], ["O", 0.9095, 0.5869, 0.7552], ["O", 0.2234, 0.7953, 0.7356], ["O", 0.7461, 0.007, 0.7888], ["O", 0.9597, 0.732, 0.8507], ["O", 0.504, 0.001, 0.963], ["Ga", 0.2907, 0.9259, 0.821], ["Ga", 0.0605, 0.5043, 0.6962], ["Sr", 0.4291, 0.9641, 0.9157], ["O", 0.7456, 0.2256, 0.8266], ["O", 0.1894, 0.3366, 0.6304], ["O", 0.6149, 0.4078, 0.7831], ["Ga", 0.2197, 0.8526, 0.6985], ["Ga", 0.8519, 0.1862, 0.6821], ["O", 0.6937, 0.2366, 0.7567], ["Sr", 0.489, 0.1845, 0.6636], ["O", 0.3089, 0.1583, 0.63]]}, "definitions": "The barrier for holes is the channel's valence edge less the insulator's, and that for electrons is the insulator's conduction edge less the channel's. By our own rule, the glass's valence edge passes over one filled level for every 20 anions, which in oxides usually puts it 0.2 to 0.7 eV under the highest, and with nitrogen can put it further. Its conduction edge passes over up to as many empty levels that are spread over fewer than ten atoms.", "run_times": ["r²SCAN and HSE06 on the channel's crystal (8 atoms): 8 s on 16 vCPUs (Intel Xeon).", "melt, quench and vibrations of the glass with PET-MAD, 6 runs (120 atoms): 3,420 to 3,560 s each on 4 vCPUs (AMD EPYC).", "r²SCAN relaxation of the glass in the DFT code, 6 runs (120 atoms): 211 to 1,237 s each on 16 vCPUs (AMD EPYC).", "levels of the glass in the DFT code, once with HSE06 and twice with dielectric-dependent PBE0, 6 runs (120 atoms): 498 to 1,607 s each on 16 vCPUs (AMD EPYC, Intel Xeon).", "melt and quench of the insulator on the channel with PET-MAD, 10 runs (288 atoms): 855 to 1,769 s each on 16 vCPUs (AMD EPYC, Intel Xeon).", "r²SCAN relaxation of the stack in the DFT code, 10 runs (384 atoms): 223 to 893 s each on 16 vCPUs (AMD EPYC, Intel Xeon)."]}